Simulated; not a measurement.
{"formula": "Na2NpTe3", "space_group": "C2/m", "property": "magnetic ground state among collinear orders", "method": {"name": "r²SCAN+rVV10", "program": "dft", "known_error": "On compounds of Ce, Yb and the actinides in our tests, it told rightly whether a magnet has a net moment or is an antiferromagnet in 29 of 41, and gave moments to 30 of 43 that have no magnetic order."}, "notes": ["The moments are spins alone, and a site's is that within a sphere whose radius is about 0.4 of its atom's shortest bond.", "A label such as Te2 counts that element's sites, in the structure's order.", "The values with spin–orbit coupling rest on a further run, with no atom moved and the spins started along c. All the others leave it out. A small change in an actinide's spin doesn't show that the coupling matters little.", "A partly filled 5f shell has several states in r²SCAN, and a calculation can end in one that is up to 0.1 eV per atom above the lowest, with another gap and another ranking of the magnetic orders.", "The moments on neptunium are the spins alone, without the orbital moment, which opposes the spin and is usually as large or larger. The real moments on neptunium, and their order, may be quite different, or they may vanish.", "The fillings of the 5f orbitals in these states weren't compared, so some of the difference between them may not be a coupling of the spins.", "With moments on an open 5f shell, the gap in r²SCAN+rVV10 was typically one to two thirds of HSE06's in our tests, both without spin–orbit coupling, which may narrow them."], "caution": "Some of these results are doubtful; see the notes after them.", "structure": {"cell": {"a": 7.744, "b": 13.41, "c": 7.784, "beta": 109.37}, "sites": [["Na", "2a", 0, 0, 0], ["Na", "2d", 0, 0.5, 0.5], ["Na", "4g", 0, 0.3395, 0], ["Np", "4h", 0, 0.1674, 0.5], ["Te", "4i", 0.2292, 0, 0.7359], ["Te", "8j", 0.2457, 0.1751, 0.2636]], "relaxed_in": "r²SCAN+rVV10", "starting_structure": "a calculated one from the Alexandria database"}, "values": {"magnetic_order": "antiferromagnetic", "kind_of_order_is_decided_in_this_method": true, "net_moment_μB_per_formula_unit": 0.0, "site_moments_μB": {"Np": [3.28, -3.28], "Te2": [0.08, -0.08, 0.0]}, "with_spin_orbit": {"sizes_of_spin_moments_μB": {"Np": 3.09}}, "without_it_on_the_same_k_points": {"sizes_of_spin_moments_μB": {"Np": 3.28}}, "list_of_orders": [{"order": "the ground state's order (spins opposed in half of the Np–Np pairs at 4.43 Å, all at 4.46 Å and half at 7.87 Å)", "energy_meV_per_magnetic_atom": -18.7}, {"order": "spins opposed in none of the Np–Np pairs at 4.43 Å, none at 4.46 Å and all at 7.87 Å", "energy_meV_per_magnetic_atom": -0.2}, {"order": "parallel spins", "energy_meV_per_magnetic_atom": 0}, {"order": "spins opposed in none of the Np–Np pairs at 4.43 Å, all at 4.46 Å and all at 7.87 Å", "energy_meV_per_magnetic_atom": 30}, {"order": "spins opposed in all of the Np–Np pairs at 4.43 Å, none at 4.46 Å and none at 7.87 Å", "energy_meV_per_magnetic_atom": 112}]}, "ground_state": {"method": "r²SCAN+rVV10", "program": "dft", "energy_above_hull_meV_per_atom": 10}, "notes_on_the_results": {"notes": ["By their coarse meshes of k-points, the list's energies can be several meV off.", "Spins are opposed in half of the Np–Np pairs at 4.46 Å and in all at 4.49 Å. The spins form (1 1 −1) layers 1.9 to 3.8 Å apart, two up and two down.", "This is the lowest state found from ten collinear starts. The list's distances and energies, per Np, are from rougher runs with fewer k-points, on the structure relaxed from parallel spins. With the two compared states relaxed and with the full k-points, this state lies 24 meV per Np below parallel spins. The list leaves out further states, from +31 up. In the list, the states at −0.2, 0 and +112 are metals."]}}